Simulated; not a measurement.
{"formula": "CaCo4Ga8", "space_group": "I4/mmm", "property": "magnetic moments under pressure", "method": {"name": "r²SCAN, from cells of slightly less and more volume with the shape and atoms relaxed, at 0 K", "program": "dft", "known_error": "In our tests of r²SCAN on three strongly magnetic metals, the net moment's fall with pressure was within 12% of the measured one in two of them, but three times too small in YFe₂, and in 29 crystals whose d ln m/d ln V was 1 or more, another meta-GGA found no magnetic order in half, and typically differed by a factor of two in the rest."}, "notes": ["The remaining notes are on the crystal's structure and ground state.", "r²SCAN puts the magnetic metals Cr, Fe and Co too low in energy beside many of their compounds, so one that has been made can seem unstable, most of all where that element is among its competing phases.", "r²SCAN can give a metal moments that are too large, or that the real one lacks, and can choose the wrong order."], "caution": "The crystal's structure or ground state is in some doubt; see the notes after the results.", "structure": {"cell": {"a": 8.492, "c": 5.171}, "sites": [["Ca", "2a", 0, 0, 0], ["Co", "8f", 0.25, 0.25, 0.25], ["Ga", "8i", 0.3391, 0, 0], ["Ga", "8j", 0.2668, 0.5, 0]], "relaxed_in": "r²SCAN", "starting_structure": "a calculated one from the Alexandria database"}, "values": {"log_moment_slope_with_log_volume": 2.95, "hydrostatic_bulk_modulus_GPa": 107}, "ground_state": {"method": "r²SCAN", "program": "dft", "energy_above_hull_meV_per_atom": 49, "magnetic_order": "antiferromagnetic"}, "notes_on_the_results": {"notes": ["With 2% less and more volume (steps of 0.02 in ln V), and the shape and atoms relaxed, in the same magnetic order, the pressure changes by +2.25 and −2.04 GPa, which is a bulk modulus of 107 GPa. Each 1% of volume changes a by 0.33% and c by 0.34%.", "The integral of the spin density's size, which is 0.44 μB per atom, changes by −6.10% when squeezed and by +5.69% when stretched, so d ln m/d ln V is 2.95.", "The remaining notes are on the crystal's structure and ground state.", "Against the structure on which the magnetic orders were first compared, the lowest one's relaxation strains the crystal by up to 3.0% and shifts atoms by up to 0.06 Å."]}, "run_times": {"this_property": ["r²SCAN relaxation in a fixed cell, 5 runs (26 atoms, 250 k-points, spin-polarised): from 38 s (1 step) to 99 s (3 steps) on 16 vCPUs (Intel Xeon), summing to 5.4 min."]}}